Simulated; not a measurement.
{"formula": "Sr3Te4O11", "space_group": "P-1", "property": "refractive index and optical absorption", "method": {"name": "r²SCAN by independent particles, moved to HSE06's gap, without excitons, local fields, phonons or spin–orbit coupling", "program": "dft", "known_error": "In our tests on 54 crystals with direct gaps over 1.2 eV, it missed the refractive index measured below the gap by 3% on average, while Abbe numbers were about a quarter too high, and absorption near the edge was often only half the measured."}, "notes": ["Local fields, which are strong in a molecule or a molecular ion, would lower the index most along its bonds, and can halve the birefringence. If p, d or f levels of Te form a band edge, spin–orbit coupling mixes them, which can brighten a weak or forbidden transition, though not one that parity forbids, and can shrink the spread between polarisations.", "Coordinates of k are in the reciprocal axes of the conventional cell.", "The remaining notes are on the crystal's structure and ground state.", "A measured crystal that otherwise matches it is reported with a distortion to a lower symmetry, which the calculated one lacks.", "The gap in r²SCAN is typically 20 to 30% too narrow, by our tests."], "values": {"refractive_index_at_long_wavelengths": 1.95, "electronic_permittivity": 3.79, "refractive_index_at_589_nm": 2.0, "refractive_index_at_589_nm_by_polarisation": {"at 44° from c": 1.93, "at 38° from b": 2.0, "at 49° from a": 2.06}, "birefringence_at_long_wavelengths": 0.113, "birefringence_at_589_nm": 0.133, "abbe_number": 26, "onset_of_direct_absorption_at_1_per_μm_eV": 4.44, "onset_above_band_gap_eV": 0.06, "onset_of_direct_absorption_at_10_per_μm_eV": 4.85, "direct_absorption_at_589_nm_per_μm": 0, "efficiency_of_an_ideal_solar_cell_0.5_μm_thick_by_direct_absorption_percent": 0.0}, "structure": {"cell": {"a": 7.538, "b": 9.309, "c": 9.587, "alpha": 97.95, "beta": 109.67, "gamma": 101.84}, "sites": [["Sr", "2i", 0.1366, 0.4201, 0.1777], ["Sr", "2i", 0.2956, 0.5414, 0.6155], ["Sr", "2i", 0.3093, 0.0316, 0.1189], ["Te", "2i", 0.0138, 0.7521, 0.2735], ["Te", "2i", 0.077, 0.8592, 0.7005], ["Te", "2i", 0.4596, 0.1959, 0.547], ["Te", "2i", 0.4966, 0.6899, 0.0393], ["O", "2i", 0.0084, 0.9361, 0.8595], ["O", "2i", 0.026, 0.6489, 0.0988], ["O", "2i", 0.0474, 0.605, 0.3857], ["O", "2i", 0.1679, 0.2853, 0.4055], ["O", "2i", 0.1989, 0.7253, 0.7983], ["O", "2i", 0.2978, 0.3593, 0.8088], ["O", "2i", 0.3085, 0.8616, 0.333], ["O", "2i", 0.3967, 0.3185, 0.1101], ["O", "2i", 0.4296, 0.1014, 0.8945], ["O", "2i", 0.4395, 0.597, 0.3732], ["O", "2i", 0.4794, 0.8092, 0.6243]], "relaxed_in": "r²SCAN", "starting_structure": "a calculated one from the Alexandria database"}, "ground_state": {"method": "r²SCAN", "program": "dft", "energy_above_hull_meV_per_atom": 0, "magnetic_order": "none"}, "notes_on_the_results": {"notes": ["Every transition is moved up by 0.76 eV, which makes the least direct gap 4.42 eV, as in HSE06. The band gap in HSE06 is 4.38 eV, and without phonons nothing is absorbed between the two.", "The transition across r²SCAN's least direct gap, at a point near k = (0.05, −0.36, 0.34), is weak: its Kane energy 2|p|²/m is 0.11 eV, as a mean over polarisations. The first transition at that point whose mean Kane energy is 1 eV or more lies 0.80 eV higher.", "Some polarisation reaches 1 per μm at 4.42 eV, and at 4.56 eV all of them do, a spread of 0.14 eV. The first polarisation lies at 32° from c and the last at 25° from b, 83° apart.", "Up to 11 eV, the mean ε₂, smoothed by 0.1 eV, has peaks of 3.9 at 5.9 eV and 3.9 at 8.8 eV.", "The onsets share the error of HSE06's gap. In our tests on crystals other than halides to which it gave 4 to 6 eV, HSE06 missed 14 measured band gaps by 0.4 eV on average, nearly always too narrow, and 28 edges of absorption by as much, either way."]}, "run_times": {"this_property": ["HSE06 single point with band energies (36 atoms, 12 k-points, bands at 9 k-points): 58 s on 32 vCPUs (Intel Xeon).", "r²SCAN single point with independent-particle optics (36 atoms, 36 k-points, 312 bands, k·p interpolation between the k-points): 1.8 min on 16 vCPUs (Intel Xeon).", "r²SCAN single point with independent-particle optics (36 atoms, 36 k-points, 1 k-point for the optics, 97 empty bands): 30 s on 16 vCPUs (Intel Xeon).", "Together these used 68 vCPU-minutes."]}}